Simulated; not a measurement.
{"formula": "Li2Ti2O5", "space_group": "C2/m", "property": "Bader charges", "method": {"name": "r²SCAN, with Bader's analysis of the density", "program": "our DFT code", "known_error": "In our tests on over 100 crystals, our DFT code's and VASP's mean charges of an element differed by 0.01 e in the median, and by about 0.3 e at most, in perchlorates, where our DFT code's match a calculation with all the electrons."}, "notes": ["Sites are numbered by element in the order of the structure's list, and are given only where an element's atoms differ by 0.05 e or more.", "A Bader charge is not an oxidation state: in a salt it's usually smaller, and in an alloy it also counts how the atoms share the space.", "Our own script averages the atoms' charges, and gives any maximum of the density on a bond between two like atoms of a non-metal or metalloid to those atoms.", "The remaining notes are on the crystal's structure and ground state.", "In a wide-gap oxide of Ti, V, Nb, Ta, Mo or W, the gap in r²SCAN is typically 0 to 15% below the measured edge of absorption, by our tests."], "caution": "The crystal's structure or ground state is in some doubt; see the notes after the results.", "values": {"mean_charges_e": {"Li": 0.9, "Ti": 2.27, "O": -1.27}, "charges_of_unlike_sites_e": {"O1": -1.16, "O2": -1.28, "O3": -1.31}, "mean_basin_volumes_Å3": {"Li": 3.3, "Ti": 7.8, "O": 17.4}}, "structure": {"cell": {"a": 12.356, "b": 3.455, "c": 5.317, "beta": 92.32}, "sites": [["Li", "4i", 0.3287, 0, 0.4315], ["Ti", "4i", 0.1448, 0, 0.0775], ["O", "2a", 0, 0, 0], ["O", "4i", 0.1597, 0, 0.4052], ["O", "4i", 0.323, 0, 0.059]], "relaxed_in": "r²SCAN", "starting_structure": "a calculated one from the Alexandria database"}, "ground_state": {"method": "r²SCAN", "program": "our DFT code", "energy_above_hull_meV_per_atom": 75, "magnetic_order": "none"}, "notes_on_the_results": {"notes": ["The basins leave out 4% of the cell, where the density is under 0.001 electrons per bohr³.", "The remaining notes are on the crystal's structure and ground state.", "Learned potentials relaxed some other structures of this formula and put them higher, and DFT didn't calculate them, so one may still be lower."]}, "run_times": {"this_property": ["Our DFT code, r²SCAN single point with Bader charges (9 atoms, 360 k-points): 17 s on 4 vCPUs (Intel Xeon)."]}}